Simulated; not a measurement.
{"formula": "BiCuO2", "space_group": "P2_1/m", "property": "point defect", "of": {"defect": "C on O's site", "site": ["O", "2e", 0.7994, 0.25, 0.9205]}, "method": {"name": "HSE06 supercell at one k-point, with the atoms held where r²SCAN+rVV10 left them after a search in PBEsol, and corrected for its size", "program": "VASP 6.6.1, with our DFT code for the band gap and the permittivities, and pydefect 0.10.1 for the correction"}, "notes": ["Charges from +2 to −2 were calculated, in a supercell of 64 atoms whose images lie 9.7 Å apart. There, at one mean-value k-point, away from Γ, VASP relaxed 17 defect structures with PBEsol, and then, with r²SCAN+rVV10, the best at each charge that the defect held. A relaxation stops, often at its first step in the second functional, once it is predicted to gain under 4 meV more in the first or 8 meV in the second, and that gain is counted. One that runs out of steps may have up to 50 meV left. The size correction (after Kumagai and Oba) uses a static permittivity of 7 to 37 by axis. Of two sites it is on the one that is lowest at a charge of −2, by 0.17 eV in PBEsol. Its other charges were started only there, and on another site its levels may differ.", "Each charge's spin was chosen at a k-point that splits degenerate levels, and in PBEsol unless another came close there, so a higher one may be the true one. Only the nearest neighbours are listed, so longer bonds may be left out.", "The remaining notes are on the crystal's structure and ground state.", "r²SCAN binds monovalent Cu in oxides too weakly against divalent Cu and the metal, by about 0.1 eV for each Cu atom in our test against measurement. So it makes Cu₂O unstable against CuO and Cu, though the real one is stable.", "r²SCAN+rVV10 puts Cu's and Ag's filled d levels too high, so such a compound's gap is typically 0.8 to 1.5 eV too narrow, and can close."], "caution": "Some of these results are doubtful; see the notes after them.", "values": {"host_band_gap_eV": 1.83, "stable_charges": null, "transition_levels": [{"charges": "+2/0", "above_valence_band_eV": null, "below_conduction_band_eV": null}, {"charges": "0/-2", "above_valence_band_eV": null, "below_conduction_band_eV": null}]}, "structure": {"cell": {"a": 6.019, "b": 3.559, "c": 6.624, "beta": 117.71}, "sites": [["Bi", "2e", 0.0864, 0.25, 0.2723], ["Cu", "2e", 0.4667, 0.25, 0.8393], ["O", "2e", 0.1248, 0.25, 0.6964], ["O", "2e", 0.7994, 0.25, 0.9205]], "relaxed_in": "r²SCAN+rVV10", "starting_structure": "a calculated one from the Materials Project"}, "ground_state": {"method": "r²SCAN+rVV10", "program": "our DFT code", "energy_above_hull_meV_per_atom": 63, "magnetic_order": "none"}, "notes_on_the_results": {"notes": ["VASP then ran HSE06 on four of the defect's structures and on the perfect cell, with the atoms held. Those are the states that were stable in r²SCAN or might become so, and the hybrid hasn't tested any other charge. The valence-band top is the perfect cell's highest level, moved by r²SCAN's step from its k-point to the true top, and the gap of 1.8 eV is HSE06's by our DFT code. These values leave out spin–orbit coupling, which narrows the ground state's gap by 0.07 eV.", "As the Fermi level rises through the gap, the defect's charge seems to go from +2 to 0, then −2. (+2/0) isn't settled, and came out 1.08 eV above the valence-band top and 0.75 eV below the conduction-band bottom. It takes more than one electron at once (negative U), and there the charge +1 lies 0.59 eV higher. (0/−2) isn't settled: at a charge of −1, not every starting structure settled in the search for a distortion that traps its hole. Whatever that state's energy, the charges 0 and −2 cross 1.20 eV above the valence-band top and 0.63 eV below the conduction-band bottom. The charge of 0 may not be stable at all, since the state at a charge of −1 may lie lower.", "Counting from the valence-band top, the study from r²SCAN+rVV10's energies, in the same gap, has (+2/0) at 0.88 eV; (0/−2) unsettled at 1.29 eV. Not all of that study's levels are settled.", "At a charge of −2, it has 1 Cu at 1.82 Å and 3 Bi at 2.23 to 2.30 Å, where O had 1 Cu at 1.82 Å and 3 Bi at 2.16 to 2.47 Å. At a charge of 0, with two unpaired electrons and 38% of the atoms' spin on one C, it has 1 Cu at 1.78 Å and 1 Bi at 2.30 Å, where O had 1 Cu at 1.82 Å and 1 Bi at 2.16 Å. At a charge of +2, it has 1 O at 1.30 Å, 1 Cu at 1.89 Å and 1 Bi at 2.24 Å, where O had 1 Cu at 1.82 Å and 1 Bi at 2.16 Å, and lies 0.9 Å off the site, and one O atom has moved 0.8 Å towards the defect's site.", "At a charge of +2, HSE06 leaves a force of 1.2 eV/Å, net of any in the perfect cell, on an atom, so that state might gain up to some tenths of an eV by relaxing.", "Not every starting structure settled in the search for a distortion that traps a hole at a charge of −2, so a lower state at a charge of −1 may have been missed.", "The remaining notes are on the crystal's structure and ground state.", "Learned potentials relaxed some other structures of this formula and put them higher, and DFT didn't calculate them, so one may still be lower."], "on_the_method": {"known_error": "Only two deep acceptors' levels were checked, which were 0.06 and 0.13 eV deeper than measured."}}, "run_times": {"this_property": ["Our DFT code, r²SCAN single point, 2 runs (8 atoms): 7 s (80 k-points) and 12 s (288 k-points) on 4 vCPUs (AMD EPYC).", "Our DFT code, r²SCAN single point with band energies, 3 runs (8 atoms, 80 k-points): from 9 s (bands at 42 k-points) to 17 s (bands at 153 k-points) on 4 vCPUs (AMD EPYC), summing to 35 s.", "Our DFT code, HSE06 single point with band energies (8 atoms, 128 k-points, bands at 2 k-points): 60 s on 16 vCPUs (AMD EPYC).", "Our DFT code, r²SCAN single point with band energies (8 atoms, 150 k-points, bands at 4 k-points): 9 s on 4 vCPUs (AMD EPYC).", "Our DFT code, r²SCAN DFPT Γ-point phonons, permittivity and Born charges with their ground state (8 atoms, 180 k-points, further k-points of its own for the field's response): 44 s on 16 vCPUs (AMD EPYC).", "pydefect, finite-size charge corrections, 25 runs: 2 to 3 s each on 4 vCPUs, summing to 55 s.", "Its runs, timed or not, include those on the perfect crystal, and the semilocal search for the defect's structures."]}}